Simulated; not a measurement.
{"title": "an adsorbed PtBr taking Br from the terrace, and leaving as PtBr₂, on Pt(111) with 4 Br on the cell's terrace", "sort": "a metal adatom's uptake of a ligand, and its desorption", "process": "chemical etching, by neutral molecules or atoms in a vacuum, with no ions, light or solvent", "equation": "*PtBr + *Br → PtBr₂(g)", "notation": "A star marks an atom or group that is bound to the metal, and (g) one molecule in the gas. The adatom is written with every ligand that touches it, whether or not that also touches the terrace.", "surface": "Pt(111), with one Pt adatom as *PtBr, and 4 further Br on the terrace in each cell (3.7 per nm²). A learned potential relaxed 240 arrangements, and DFT 3 of the lowest that have just those ligands on the adatom, a further Br near it and a whole terrace. The lowest that kept those ligands and the terrace in DFT is used, and another form may be lower.", "series": [{"series": "A metal's adatom takes a ligand from the terrace and desorbs (the element that it takes: Br; the atoms of that element that it already has: 1; its other ligands, which are O atoms: 0; the atoms of that element on the cell's terrace: 4)", "what_changes": "the metal and its face", "here": "Pt on Pt(111)"}, {"series": "A metal's adatom takes a ligand from the terrace and desorbs (the metal and its face: Pt on Pt(111); the atoms of that element that it already has: 1; its other ligands, which are O atoms: 0; the atoms of that element on the cell's terrace: 4)", "what_changes": "the element that it takes", "here": "Br"}, {"series": "A metal's adatom takes a ligand from the terrace and desorbs (the metal and its face: Pt on Pt(111); the element that it takes: Br; the atoms of that element that it already has: 1; its other ligands, which are O atoms: 0)", "what_changes": "the atoms of that element on the cell's terrace", "here": 4}], "method": {"slab": "The slab was cut from the bulk crystal, with 4 atomic layers. The lowest 2 are held at the bulk's places. For this record DFT relaxed all but the 32 held atoms of the slab's 70 (Pt₆₅Br₅), in a periodic cell of 11.10 by 11.10 Å at 120° (1.07 nm²) that is 22.5 Å high.", "dft": "Plane-wave PAW DFT, with a cutoff of 570 eV (around which the plane waves fade out), a 3×3 mesh of k-points centred on Γ, Gaussian smearing of 0.2 eV and a dipole correction. Each gas is one molecule in a box, at the same cutoff. Structures were converged on r²SCAN+rVV10's own forces, to 0.03 eV/Å unless a doubt says otherwise, by our optimiser, in which a learned potential only chooses the next point. Each energy is then a single point with a search for lower electronic states, magnetic ones included. The values in rev-vdW-DF2 and RPBE are such single points on r²SCAN+rVV10's structures, and not those methods' own minima or saddles. RPBE has no dispersion term, so can put a state that dispersion binds, as it does a large adsorbed molecule, far too high.", "search": "Paths were searched with the potential PET-MAD (PET-MAD-S 1.6, learned from r²SCAN without spin), with D3(BJ) added. From 2 choices of reacting atoms it relaxed 412 poses with the bonds half made, tried to climb from 58 of them to saddles, and drove the bonds from 40 other starts, and found 65 paths, repeats included. The choices were of these sorts: with Br pulled along the terrace; with Br pulled off the terrace. 5 of the lowest paths were then tried in DFT. Each saddle has a negative curvature in DFT, and was followed down on both sides. A lower path, or another reaction altogether, may exist. Beside those counts, a second search from 80 new starts, with another learned potential, offered DFT one further path. DFT's choice at that stage came from it. The path from those searches leaves out a move of over 1 Å on the terrace. So a learned potential tried 128 hops, turns and uptakes, in search of a whole route, with any minima that the terrace's symmetry or an exchange of like atoms relates taken as one. DFT sized 1 route, by a few steps of relaxation at new minima, and across the proposed modes of new saddles. The record gives the best that DFT then followed, with each saddle converged and followed down on both sides. Not every saddle's vibrations were calculated, and at those without, only a few directions were tested for a second negative curvature.", "zero_point_terms": "They are harmonic, from the vibrations of 9 atoms at and around the reacting bonds, with all the others held.", "warnings": "The optimiser's points go through the program's interface for dynamics, which can warn of a trajectory's energy whenever the search jumps to an unrelated structure. A real change of electronic state at a given structure shows against its single point, and is then listed as a doubt."}, "known_errors": ["This sort of step hasn't been checked against measurements. In a related check of 14 measured bonds of H, O, Cl and I atoms to metals, r²SCAN+rVV10 overbound by a mean 12% (28% in the four with a halogen), where RPBE erred by 5%.", "In 25 such steps whose site and path were searched again, from other seeds and harder, the barrier moved by a mean 0.09 eV (16%). It fell by 0.1 to 0.2 eV in four, and rose by 0.1 to 0.5 eV in six. ", "Energies are electronic ones, extrapolated to no smearing, with no zero-point, thermal or entropy terms and no spin–orbit coupling. They hold for this slab and coverage, and the slab's size wasn't varied for this case.", "The adatom stands for one that a step edge, an ion or earlier etching has supplied, and the cost of making it isn't included. Real metals often etch through a thicker reacted layer, or as dimers and trimers, which weren't calculated."], "doubts": ["The leaving molecule has an open shell, for which semilocal DFT without spin–orbit coupling is less sure. That bears only on the energies to the gas.", "Some of these results are doubtful; see the notes after them."], "reacting_bonds": {"mechanism_searched": "The adatom binds one more Br, which may also stay bound to the terrace. The path ends at the adsorbed PtBr₂, if that has a minimum, and the desorption is then given only as an energy.", "bonds_to_form": ["Pt65–Br67"], "bonds_free_to_break_or_stay": ["Pt50–Br67", "Pt54–Br67"]}, "outcome": "4 saddles were found on the path. The step's largest rise is from the path's end to the products apart. The barrier's saddle is that of the approach across the terrace, with the new bond's atoms still 4.3 Å apart. The new bond forms over another saddle than the barrier's, which r²SCAN+rVV10 puts at +0.06 eV from the surface before the step. At the path's end the new ligand is on 1 terrace atom.", "values": [{"quantity": "barrier", "definition": "The energy of saddle 2 less that of the surface before the step. It's the path's largest rise from a minimum to a later saddle. Each method takes its own largest such value, among the sound states that it calculated, so in rev-vdW-DF2 it's from the surface before the step to saddle 1; and in RPBE it's from the surface before the step to saddle 4.", "eV": {"r²SCAN+rVV10": 0.07, "rev-vdW-DF2": 0.05, "RPBE": 0.13}, "agreement": "The slab's 2 methods with dispersion span 0.02 eV.", "zero_point_term_to_add_eV": {"r²SCAN+rVV10": 0.0}}, {"quantity": "reverse barrier", "definition": "The energy of saddle 2 less that of the path's end. It's the largest such rise on the way back from the path's end, from a minimum that has the new bond, and before any clearly lower one that lacks it. Each method takes its own largest such value, among the sound states that it calculated, so in RPBE it's from the path's end to saddle 4.", "eV": {"r²SCAN+rVV10": 0.4, "rev-vdW-DF2": 0.4, "RPBE": 0.42}, "agreement": "The slab's 2 methods with dispersion span 0.00 eV, or 0% of r²SCAN+rVV10's value.", "zero_point_term_to_add_eV": {"r²SCAN+rVV10": 0.0}}, {"quantity": "largest rise", "definition": "Each method's own largest rise from one state to a later one, between the reactants and the products, among the states that it calculated. In r²SCAN+rVV10 it's from the path's end to the products apart.", "eV": {"r²SCAN+rVV10": 3.62, "rev-vdW-DF2": 3.27, "RPBE": 1.56}, "agreement": "The slab's 2 methods with dispersion span 0.35 eV, or 10% of r²SCAN+rVV10's value.", "zero_point_term_to_add_eV": {"r²SCAN+rVV10": -0.02}}, {"quantity": "reaction energy", "definition": "The energy of the products apart less that of the surface before the step. It's negative where the step releases energy. The surface after is the lowest of 3 relaxed forms.", "eV": {"r²SCAN+rVV10": 3.29, "rev-vdW-DF2": 2.92, "RPBE": 1.27}, "agreement": "The slab's 2 methods with dispersion agree on the sign, and span 0.37 eV, or 11% of r²SCAN+rVV10's value. RPBE, without dispersion, has the same sign as r²SCAN+rVV10.", "zero_point_term_to_add_eV": {"r²SCAN+rVV10": -0.02}}, {"quantity": "reaction energy before anything leaves", "definition": "The energy of the path's end less that of the surface before the step. The path's end may not be the adsorbed product's lowest form.", "eV": {"r²SCAN+rVV10": -0.33, "rev-vdW-DF2": -0.35, "RPBE": -0.29}, "agreement": "The slab's 2 methods with dispersion agree on the sign, and span 0.02 eV, or 6% of r²SCAN+rVV10's value. RPBE, without dispersion, has the same sign as r²SCAN+rVV10.", "zero_point_term_to_add_eV": {"r²SCAN+rVV10": 0.0}}, {"quantity": "desorption energy of what leaves", "definition": "The energy of the products apart less that of the path's end. It includes the surface's relaxation afterwards, and no barrier to it was searched for. The path's end may not be the adsorbed product's lowest form.", "eV": {"r²SCAN+rVV10": 3.62, "rev-vdW-DF2": 3.27, "RPBE": 1.56}, "agreement": "The slab's 2 methods with dispersion agree on the sign, and span 0.35 eV, or 10% of r²SCAN+rVV10's value. RPBE, without dispersion, has the same sign as r²SCAN+rVV10.", "zero_point_term_to_add_eV": {"r²SCAN+rVV10": -0.02}}, {"quantity": "reaction energy to the lowest adsorbed product found", "definition": "The energy of the lowest adsorbed product of a separate search, to which no path is given, less that of the surface before the step. In it the adatom is on 3 terrace atoms, and has Br at 2.50 Å (on 1 terrace atom) and Br at 2.50 Å (on 1 terrace atom).", "eV": {"r²SCAN+rVV10": -0.55, "rev-vdW-DF2": -0.52, "RPBE": -0.44}, "agreement": "The slab's 2 methods with dispersion agree on the sign, and span 0.03 eV, or 5% of r²SCAN+rVV10's value. RPBE, without dispersion, has the same sign as r²SCAN+rVV10."}, {"quantity": "desorption energy from the lowest adsorbed product found", "definition": "The energy of the products apart less that of this adsorbed product. No barrier to it was searched for.", "eV": {"r²SCAN+rVV10": 3.84, "rev-vdW-DF2": 3.43, "RPBE": 1.71}, "agreement": "The slab's 2 methods with dispersion agree on the sign, and span 0.41 eV, or 11% of r²SCAN+rVV10's value. RPBE, without dispersion, has the same sign as r²SCAN+rVV10."}], "rate_constants": {"about": "log₁₀ of rates in s⁻¹ over one saddle at one site, by harmonic transition-state theory. Each takes its method's energies, and r²SCAN+rVV10's quantum vibrations of the atoms that the zero-point terms cover, with those under 50 cm⁻¹ raised to that. The spread is that of the methods with dispersion. It isn't the whole error, since tunnelling, other paths, anharmonic motion and the other atoms' entropy are left out. None is given where a barrier is too low for the theory, or from a molecule that the method binds by under 3kT. They haven't been checked against measurements, and aren't rates of growth or etching.", "tables": [{"of": "From the surface before the step over saddle 2. The products lie above this saddle, so the whole step can be far slower.", "rates": [{"celsius": 25, "log10_per_second": {"r²SCAN+rVV10": 11.2, "rev-vdW-DF2": 11.6, "RPBE": 10.5}, "spread_in_decades": 0.4}, {"celsius": 250, "log10_per_second": {"r²SCAN+rVV10": 11.7, "rev-vdW-DF2": 11.9, "RPBE": 11.3}, "spread_in_decades": 0.2}, {"celsius": 600, "log10_per_second": {"r²SCAN+rVV10": 11.9, "rev-vdW-DF2": 12.1, "RPBE": 11.7}, "spread_in_decades": 0.2}]}, {"of": "Backwards from the path's end over saddle 2.", "rates": [{"celsius": 25, "log10_per_second": {"r²SCAN+rVV10": 5.8, "rev-vdW-DF2": 5.7, "RPBE": 5.7}, "spread_in_decades": 0.1}, {"celsius": 250, "log10_per_second": {"r²SCAN+rVV10": 8.6, "rev-vdW-DF2": 8.6, "RPBE": 8.6}, "spread_in_decades": 0.0}, {"celsius": 600, "log10_per_second": {"r²SCAN+rVV10": 10.2, "rev-vdW-DF2": 10.2, "RPBE": 10.1}, "spread_in_decades": 0.0}]}]}, "notes": ["In the surface after the step the other adsorbed Br atoms are in the lowest arrangement that was relaxed for this record, so the energies to the gas include their rearranging."], "states": {"about": "All of these are r²SCAN+rVV10's, unless a key names another method. An atom's number is its place in the cell, and a bonded neighbour is any atom within about 1.3 times the sum of the covalent radii, which at a saddle can be a mere contact. Energies count from the surface before the step, with any arriving gas far away. An imaginary wavenumber is from DFT's curvature along a direction that the optimiser's model gave, so its size is a lower limit. Atoms' moments are Hirshfeld's. Where a molecule has no bound empty level, its LUMO is a state of its box. A d band's centre is taken from 10 eV below the Fermi level to 5 eV above. The dipole is the whole cell's, and is positive where its positive end is on top.", "in_order": [{"state": "the surface before the step", "is": "a minimum", "energy_eV": 0.0, "lengths_Å": {"Pt65–Br67": 5.65, "Pt50–Br67": 3.77, "Pt54–Br67": 3.94}, "bonded_neighbours_Å": {"Pt50": "9 Pt at 2.72 to 2.79", "Pt54": "9 Pt at 2.69 to 2.83", "Pt65": "Br66 2.44, Pt49 2.54, Pt52 2.55, Pt53 2.60", "Br67": "Pt55 2.42"}, "bader_charges_e": {"Pt50": 0.0, "Pt54": 0.01, "Pt65": 0.09, "Br67": -0.28}, "work_function_eV": 5.4, "d_band_centres_from_the_fermi_level_eV": {"Pt50": -2.56, "Pt54": -2.59, "Pt65": -2.13}, "dipole_e_Å": 0.26}, {"state": "the path's start", "is": "a minimum", "energy_eV": 0.0, "lengths_Å": {"Pt65–Br67": 5.65, "Pt50–Br67": 3.77, "Pt54–Br67": 3.94}}, {"state": "saddle 1", "is": "a saddle", "energy_eV": 0.06, "lengths_Å": {"Pt65–Br67": 5.19, "Pt50–Br67": 3.02, "Pt54–Br67": 3.39}, "angles_deg": {"Pt50–Br67–Pt65": 63, "Pt54–Br67–Pt65": 49}, "imaginary_wavenumber_per_cm": 39, "bonded_neighbours_Å": {"Pt50": "9 Pt at 2.72 to 2.81", "Pt54": "9 Pt at 2.69 to 2.81", "Pt65": "Br66 2.44, Pt49 2.54, Pt52 2.55, Pt53 2.60", "Br67": "Pt55 2.44"}, "bader_charges_e": {"Pt50": 0.03, "Pt54": 0.02, "Pt65": 0.09, "Br67": -0.26}, "work_function_eV": 5.31, "dipole_e_Å": 0.31}, {"state": "intermediate 1", "is": "a minimum", "energy_eV": 0.02, "lengths_Å": {"Pt65–Br67": 4.79, "Pt50–Br67": 2.58, "Pt54–Br67": 3.2}}, {"state": "saddle 2", "is": "a saddle", "energy_eV": 0.07, "lengths_Å": {"Pt65–Br67": 4.33, "Pt50–Br67": 2.48, "Pt54–Br67": 3.1}, "angles_deg": {"Pt50–Br67–Pt65": 81, "Pt54–Br67–Pt65": 61}, "imaginary_wavenumber_per_cm": 42, "bonded_neighbours_Å": {"Pt50": "Br67 2.48, 9 Pt at 2.75 to 2.85", "Pt54": "9 Pt at 2.72 to 2.81", "Pt65": "Br66 2.44, Pt49 2.54, Pt52 2.55, Pt53 2.60", "Br67": "Pt50 2.48, Pt55 2.93"}, "bader_charges_e": {"Pt50": 0.07, "Pt54": 0.03, "Pt65": 0.09, "Br67": -0.26}, "work_function_eV": 5.28, "dipole_e_Å": 0.33, "other_bonds_since_the_reactants": "Pt55–Br67 parted"}, {"state": "intermediate 2", "is": "a minimum", "energy_eV": 0.0, "lengths_Å": {"Pt65–Br67": 3.85, "Pt50–Br67": 2.44, "Pt54–Br67": 3.37}, "other_bonds_since_the_reactants": "Pt55–Br67 parted"}, {"state": "saddle 3", "is": "a saddle", "energy_eV": 0.02, "lengths_Å": {"Pt65–Br67": 3.65, "Pt50–Br67": 2.48, "Pt54–Br67": 2.92}, "angles_deg": {"Pt50–Br67–Pt65": 97, "Pt54–Br67–Pt65": 71}, "imaginary_wavenumber_per_cm": 30, "bonded_neighbours_Å": {"Pt50": "Br67 2.48, 9 Pt at 2.72 to 2.85", "Pt54": "9 Pt at 2.74 to 2.80, Br67 2.92", "Pt65": "Br66 2.45, Pt49 2.54, Pt52 2.55, Pt53 2.60", "Br67": "Pt50 2.48, Pt54 2.92"}, "bader_charges_e": {"Pt50": 0.07, "Pt54": 0.05, "Pt65": 0.1, "Br67": -0.26}, "work_function_eV": 5.29, "dipole_e_Å": 0.32, "other_bonds_since_the_reactants": "Pt55–Br67 parted"}, {"state": "intermediate 3", "is": "a minimum", "energy_eV": 0.02, "lengths_Å": {"Pt65–Br67": 3.54, "Pt50–Br67": 2.54, "Pt54–Br67": 2.67}, "other_bonds_since_the_reactants": "Pt55–Br67 parted"}, {"state": "saddle 4", "is": "a saddle", "energy_eV": 0.06, "lengths_Å": {"Pt65–Br67": 3.2, "Pt50–Br67": 2.81, "Pt54–Br67": 2.54}, "angles_deg": {"Pt50–Br67–Pt65": 100, "Pt54–Br67–Pt65": 83}, "imaginary_wavenumber_per_cm": 48, "bonded_neighbours_Å": {"Pt50": "9 Pt at 2.71 to 2.81, Br67 2.81", "Pt54": "Br67 2.54, 9 Pt at 2.75 to 2.81", "Pt65": "Br66 2.46, Pt49 2.53, Pt52 2.55, Pt53 2.59", "Br67": "Pt54 2.54, Pt50 2.81"}, "bader_charges_e": {"Pt50": 0.05, "Pt54": 0.07, "Pt65": 0.12, "Br67": -0.25}, "work_function_eV": 5.3, "dipole_e_Å": 0.31, "other_bonds_since_the_reactants": "Pt55–Br67 parted"}, {"state": "the path's end", "is": "a minimum", "energy_eV": -0.33, "lengths_Å": {"Pt65–Br67": 2.5, "Pt50–Br67": 3.77, "Pt54–Br67": 2.61}, "bonded_neighbours_Å": {"Pt50": "9 Pt at 2.71 to 2.80", "Pt54": "Br67 2.61, 9 Pt at 2.73 to 2.88", "Pt65": "Br66 2.49, Br67 2.50, Pt49 2.54, Pt53 2.58, Pt52 2.60", "Br67": "Pt65 2.50, Pt54 2.61"}, "bader_charges_e": {"Pt50": 0.02, "Pt54": 0.06, "Pt65": 0.18, "Br67": -0.22}, "work_function_eV": 5.33, "dipole_e_Å": 0.29, "other_bonds_since_the_reactants": "Pt63–Br68 formed, and Pt55–Br67 and Pt63–Br70 parted"}, {"state": "the surface after the step", "is": "a minimum", "bonded_neighbours_Å": {"Pt50": "9 Pt at 2.72 to 2.82", "Pt54": "Br69 2.60, 9 Pt at 2.68 to 2.91"}, "bader_charges_e": {"Pt50": -0.05, "Pt54": 0.03}, "work_function_eV": 5.18, "dipole_e_Å": 0.38}, {"state": "the leaving gas", "is": "a molecule of PtBr₂", "lengths_Å": {"Pt65–Br67": 2.28}, "bonded_neighbours_Å": {"Pt65": "Br67 2.28, Br66 2.28", "Br67": "Pt65 2.28"}, "bader_charges_e": {"Pt65": 0.37, "Br67": -0.18}, "moments_muB": {"molecule": 2.0, "Pt65": 1.1, "Br66": 0.45, "Br67": 0.45}, "homo_lumo_gap_eV": {"r²SCAN+rVV10": 1.39}}]}, "structures": {"about": "Positions in Å of the reacting groups and the atoms that hold them, with the vacuum along +z. The minima and saddles are r²SCAN+rVV10's. The slab is periodic in its plane, so two bonded atoms may be printed a cell apart.", "the path's start": "Pt49 -0.10 6.45 12.75; Pt50 -1.43 8.82 12.76; Pt52 1.37 3.90 12.69; Pt53 2.67 6.36 12.90; Pt54 1.29 8.74 12.77; Pt55 -0.05 11.17 12.94; Pt64 -1.44 3.99 12.88; Pt65 1.09 5.39 14.73; Br66 -0.90 4.17 15.43; Br67 -0.25 11.30 15.34", "saddle 1": "Pt49 -0.09 6.43 12.74; Pt50 -1.43 8.81 12.78; Pt52 1.38 3.90 12.69; Pt53 2.69 6.35 12.91; Pt54 1.31 8.73 12.74; Pt55 -0.03 11.17 12.92; Pt64 -1.44 3.99 12.88; Pt65 1.10 5.39 14.73; Br66 -0.89 4.17 15.44; Br67 -0.41 10.34 15.18", "saddle 2": "Pt49 -0.08 6.41 12.72; Pt50 -1.42 8.81 12.82; Pt52 1.38 3.90 12.69; Pt53 2.70 6.34 12.91; Pt54 1.33 8.73 12.74; Pt55 -0.04 11.18 12.85; Pt64 -1.45 3.98 12.89; Pt65 1.10 5.40 14.73; Br66 -0.90 4.19 15.44; Br67 -0.59 9.36 15.09", "saddle 3": "Pt49 -0.08 6.41 12.68; Pt50 -1.44 8.85 12.83; Pt52 1.39 3.91 12.70; Pt53 2.69 6.37 12.91; Pt54 1.31 8.77 12.77; Pt55 -0.04 11.21 12.80; Pt64 -1.44 3.99 12.88; Pt65 1.08 5.43 14.72; Br66 -0.91 4.20 15.43; Br67 -0.45 8.73 15.10", "saddle 4": "Pt49 -0.05 6.41 12.64; Pt50 -1.40 8.86 12.78; Pt52 1.43 3.91 12.74; Pt53 2.73 6.38 12.89; Pt54 1.37 8.80 12.81; Pt55 -0.02 11.22 12.81; Pt64 -1.39 3.99 12.85; Pt65 1.11 5.51 14.71; Br66 -0.88 4.24 15.41; Br67 0.23 8.56 15.06", "the path's end": "Pt49 -0.07 6.47 12.65; Pt50 -1.36 8.87 12.75; Pt52 1.44 3.99 12.82; Pt53 2.78 6.39 12.83; Pt54 1.37 8.79 12.90; Pt55 -0.01 11.21 12.85; Pt64 -1.35 4.03 12.85; Pt65 1.17 5.72 14.73; Br66 -0.82 4.38 15.40; Br67 1.21 8.13 15.41"}, "notes_on_the_results": {"doubts": ["The program warned of the electronic state or energy of the lowest adsorbed product (unconfirmed nonmagnetic state).", "At saddle 2 none of the step's own bonds is clearly forming or breaking: each is either well beyond a bond's length or little changed by the unstable mode, in which Br67 moves most. So it's either a very loose saddle or that of another motion on the way, such as a group's turning. Values that rest on it are this path's, and a better path may lie lower.", "The program warned of the electronic state or energy of the surface before the step (unconfirmed nonmagnetic state).", "The program warned of the electronic state or energy of the surface after the step (unconfirmed nonmagnetic state).", "The program warned of the electronic state or energy of the path's start (unconfirmed nonmagnetic state).", "The program warned of the electronic state or energy of saddle 1 (unconfirmed nonmagnetic state).", "The program warned of the electronic state or energy of intermediate 1 (unconfirmed nonmagnetic state).", "The program warned of the electronic state or energy of saddle 2 (unconfirmed nonmagnetic state).", "The program warned of the electronic state or energy of intermediate 2 (unconfirmed nonmagnetic state).", "The program warned of the electronic state or energy of saddle 3 (unconfirmed nonmagnetic state).", "The program warned of the electronic state or energy of intermediate 3 (unconfirmed nonmagnetic state).", "The program warned of the electronic state or energy of saddle 4 (unconfirmed nonmagnetic state).", "The program warned of the electronic state or energy of the path's end (unconfirmed nonmagnetic state)."]}, "run_times": ["search for an adatom's site with the learned potential PET-MAD and D3(BJ), 2 runs (70 atoms): 391 to 480 s each on 16 vCPUs (AMD EPYC).", "r²SCAN+rVV10 relaxation, with the learned potential PET-MAD choosing the steps, 12 runs (67 to 70 atoms): 113 to 785 s each on 16 vCPUs (AMD EPYC, AMD EPYC 9755, Intel Xeon, Intel Xeon 6975P-C).", "r²SCAN+rVV10 single point, with a search for lower electronic states, 25 runs (67 to 70 atoms): 1,119 to 5,059 s each on 16 vCPUs (AMD EPYC, AMD EPYC 9755, AMD EPYC 9R45, Intel Xeon, Intel Xeon 6975P-C, Intel Xeon Platinum 8488C).", "r²SCAN+rVV10 relaxations of a molecule in the DFT code, from several shapes and spins (3 atoms): 875 s on 8 vCPUs (AMD EPYC).", "starts for a second search with the learned potential PET-MAD and D3(BJ), 2 runs (70 atoms): 268 to 298 s each on 8 vCPUs (AMD EPYC, Intel Xeon).", "searches for saddles and their ends with a learned potential, and not DFT, 7 runs (70 atoms): 3 to 119 s each on one shared H100.", "single points on a second search's paths with the learned potential PET-MAD and D3(BJ), 2 runs (70 atoms): 31 to 33 s each on 4 vCPUs (Intel Xeon).", "search for the step's paths with the learned potential PET-MAD and D3(BJ), 2 runs (70 atoms): 1,075 to 2,335 s each on 16 vCPUs (AMD EPYC, Intel Xeon).", "r²SCAN+rVV10 search for saddles and their ends in the DFT code, with the learned potential PET-MAD choosing the steps, 2 runs (70 atoms): 4,093 to 6,694 s each on 16 vCPUs (AMD EPYC, AMD EPYC 9755).", "relaxations with the learned potential PET-MAD and D3(BJ) (67 atoms): 323 s on 8 vCPUs (AMD EPYC).", "r²SCAN+rVV10 relaxation of a molecule in the DFT code, with the learned potential PET-MAD choosing the steps, 3 runs (3 atoms): 40 to 115 s each on 8 vCPUs (AMD EPYC, Intel Xeon).", "r²SCAN+rVV10 single point of a molecule in the DFT code, with a search for lower electronic states, 3 runs (3 atoms): 29 to 81 s each on 8 vCPUs (AMD EPYC, Intel Xeon).", "rev-vdW-DF2 single point of a molecule in the DFT code, with a search for lower electronic states (3 atoms): 84 s on 8 vCPUs (Intel Xeon).", "RPBE single point of a molecule in the DFT code, with a search for lower electronic states (3 atoms): 57 s on 8 vCPUs (Intel Xeon).", "rev-vdW-DF2 single point, with a search for lower electronic states, 2 runs (70 atoms): 282 to 1,167 s each on 16 vCPUs (AMD EPYC 9R45, Intel Xeon).", "RPBE single point, with a search for lower electronic states, 2 runs (70 atoms): 548 to 761 s each on 16 vCPUs (AMD EPYC 9755, Intel Xeon).", "rev-vdW-DF2 single points on 4 structures in the DFT code, with a search for lower electronic states (70 atoms): 4,363 s on 16 vCPUs (Intel Xeon).", "RPBE single points on 4 structures in the DFT code, with a search for lower electronic states (70 atoms): 1,794 s on 16 vCPUs (Intel Xeon).", "r²SCAN+rVV10 force constants by finite differences in the DFT code, 8 runs (67 to 70 atoms): 2,421 to 6,962 s each on 16 vCPUs (AMD EPYC, AMD EPYC 9755, Intel Xeon).", "r²SCAN+rVV10 force constants by finite differences in the DFT code (3 atoms): 157 s on 8 vCPUs (AMD EPYC).", "relaxations with a learned potential, and not DFT (70 atoms): 1 s on one shared H100.", "r²SCAN+rVV10 rough relaxation of a proposed saddle across its mode in the DFT code, with the learned potential PET-MAD choosing the steps, 3 runs (70 atoms): 109 to 142 s each on 16 vCPUs (AMD EPYC).", "r²SCAN+rVV10 rough relaxation of a proposed minimum in the DFT code, with the learned potential PET-MAD choosing the steps, 2 runs (70 atoms): 206 to 248 s each on 16 vCPUs (AMD EPYC 9755).", "rev-vdW-DF2 single points on 6 structures in the DFT code, with a search for lower electronic states (70 atoms): 3,615 s on 16 vCPUs (AMD EPYC 9755).", "RPBE single points on 6 structures in the DFT code, with a search for lower electronic states (70 atoms): 3,591 s on 16 vCPUs (AMD EPYC 9755)."]}